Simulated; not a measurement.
{"molecule": "BMe2(OCH2CF3)", "what": "The cross section and rate for the ionisation of dimethyl(2,2,2-trifluoroethoxy)borane by electrons, with its polarisability, in the gas", "formula": "C4H8BF3O", "ligands": {"Me": "methyl", "OCH2CF3": "2,2,2-trifluoroethoxo"}, "about": "Each species is calculated as one molecule in vacuum, in its lowest form found. Molecules are chosen to fill series, and some have never been made.", "series": ["The ions of MMe2(OCH2CF3), in the gas", "The ions of BMe2X, in the gas"], "method": {"structure": "The lowest form found of the neutral, a singlet, from starts that the learned potential OrbMol-v2 proposed. It was relaxed in ωB97X-D3(BJ), in PySCF.", "cross_section": "The binary-encounter-Bethe (BEB) model of Kim and Rudd (Phys. Rev. A 50, 3954), a formula with no fitted constant, on the binding and kinetic energies of Hartree–Fock orbitals from PySCF 2.15.1. Those are in def2-TZVP. The level with the largest share (98%) of the orbital that ωB97X-D3(BJ)'s ion lacks is moved to ωB97M-V's vertical ionisation energy, as is any that lies above that, and the others keep Hartree–Fock's energies, which are often too deep. The rates depend strongly on those levels, so they're rougher than the peak. It's the total over all the ions that a collision gives, but leaves out excitation followed by autoionisation. Orbitals of like energies are listed together.", "on_G₀W₀'s_levels": "The same sum, on ωB97X-D3(BJ)'s orbitals in that basis, with their binding energies from PySCF's G₀W₀ (density-fitted, by analytic continuation), and with no level moved. Each estimates a band of the photoelectron spectrum, without spin–orbit coupling, though beyond about 20 eV a real band often breaks up into satellites. Levels that DFT puts deeper than 40 eV only keep DFT's energies, and are marked so. A level's make-up is Löwdin's, in the free atoms' orbitals.", "dipole_and_polarisability": "ωB97M-V without its VV10 term, in PySCF, with all electrons in x2c-TZVPPall and diffuse functions. The polarisability is the electronic part alone, from the dipole in small static fields."}, "checks_against_measurements": ["On 13 measured peak cross sections of main-group molecules (etchants, CO2 and halides of Si, Ga, Ge and Sn), BEB on Hartree–Fock's levels is off by a mean of 1.54 Å² (20.6%), and it misses the limits that were set beforehand (20% in values, 50% in their differences, and 85% of those with the right sign). Its mean signed error is -9.8%, and its largest is 3.71 Å². Its differences between related molecules are 38% off, and 10 of the 11 that are clearly not zero have the right sign. On those 13, BEB on G₀W₀'s levels is off by 22.7%, and misses the limits too. On 7 more (alcohols, oxides of nitrogen and C2H2), which are too few to judge, the two are off by 12.5% and 20.6%, or 16.1% and 19.5% with a rough value for SiMe4.", "The rates, and the cross sections away from the peak, aren't checked.", "On 240 measured photoelectron bands up to 20 eV, of 50 small closed-shell molecules with no metal (matched in order), G₀W₀ is off by a mean of 0.24 eV (1.6%) and at most 1.0 eV, which passes the limit of 3% that was set beforehand. On 58 measured first bands of closed shells, many with heavy atoms, G₀W₀ is off by a mean of 0.15 eV (1.3%) and at most 0.5 eV, which passes the limit of 3% that was set beforehand. Radicals' aren't checked.", "On 16 measured polarisabilities (of hydrides, halides, three metallocenes and OsO4), ωB97M-V is off by a mean of 0.31 Å³ (3.6%), which passes the limit of 6% that was set beforehand, as do its trends. It had no case like this one, so this counts as unchecked."], "vertical_ionisation_energy_eV": {"ωB97M-V": 10.84, "PBE0-D3(BJ)": 10.59, "r²SCAN-D4": 10.35, "B2GP-PLYP-D3(BJ)": 10.84, "CCSD(T)": 11.02}, "Hartree–Fock_orbitals_[binding_eV,kinetic_eV,electrons]": [[12.1, 39.6, 2, "moved to the ionisation energy"], [13.4, 56.4, 2], [14.0, 41.2, 2], [14.3, 32.4, 2], [14.6, 26.3, 2], [14.9, 33.0, 2], [15.3, 28.7, 2], [16.2, 29.6, 2], [16.9, 63.7, 2], [17.7, 69.3, 2], [17.7, 88.4, 2], [18.0, 90.1, 2], [18.3, 74.4, 2], [19.3, 79.3, 4], [20.0, 54.5, 2], [21.6, 60.5, 2], [22.4, 73.3, 4], [24.9, 58.2, 2], [25.4, 44.3, 2], [26.3, 35.1, 2], [28.7, 55.9, 2], [38.1, 69.9, 2], [44.4, 105.2, 4], [47.0, 91.2, 2], [207.4, 296.6, 2], [305.9, 435.9, 6], [313.1, 436.5, 2], [560.1, 794.3, 2], [716.7, 1013.4, 6]], "BEB_cross_section_Å²": {"12 eV": 0.112, "15 eV": 0.586, "20 eV": 2.9, "30 eV": 7.62, "50 eV": 12.5, "70 eV": 14.2, "100 eV": 14.6, "200 eV": 12.6, "500 eV": 7.86, "1000 eV": 4.9}, "its_peak": {"eV": 94, "Å²": 14.6}, "BEB_rate_coefficient_for_Maxwellian_electrons_m³_per_s": {"kT = 2 eV": {"value": 1e-16, "with_the_methods'_highest_and_lowest_ionisation_energies": [9.8e-17, 1.3e-16]}, "kT = 3 eV": {"value": 1.2e-15, "with_the_methods'_highest_and_lowest_ionisation_energies": [1.2e-15, 1.3e-15]}, "kT = 5 eV": {"value": 1.1e-14, "with_the_methods'_highest_and_lowest_ionisation_energies": [1.1e-14, 1.1e-14]}, "kT = 10 eV": {"value": 7.3e-14, "with_the_methods'_highest_and_lowest_ionisation_energies": [7.3e-14, 7.5e-14]}}, "on_G₀W₀'s_levels": {"G₀W₀_levels_[binding_eV,kinetic_eV,electrons,make-up]": [[11.2, 43.8, 2, "51% C 2p, 21% O 2p"], [12.1, 59.5, 2, "54% O 2p"], [12.9, 45.1, 2, "35% C 2p, 34% O 2p"], [13.5, 33.1, 2, "55% C 2p, 33% H 1s"], [13.9, 27.1, 2, "57% C 2p, 38% H 1s"], [14.0, 35.8, 2, "53% C 2p, 31% H 1s"], [14.5, 38.8, 2, "49% C 2p, 25% H 1s"], [15.2, 45.7, 2, "42% C 2p, 27% F 2p"], [15.2, 64.9, 2, "49% F 2p, 21% C 2p"], [15.3, 95.9, 2, "99% F 2p"], [15.6, 71.2, 2, "61% F 2p"], [15.8, 81.7, 2, "80% F 2p"], [16.8, 81.5, 4, "89% F 2p"], [17.1, 52.2, 2, "32% F 2p, 30% C 2p"], [18.1, 49.3, 2, "31% C 2p, 26% O 2p"], [19.4, 56.6, 2, "34% F 2p, 32% C 2p"], [20.4, 73.1, 4, "67% F 2p"], [22.4, 64.6, 2, "37% F 2p, 23% C 2s"], [22.6, 43.1, 2, "41% C 2s, 27% H 1s"], [23.2, 35.9, 2, "47% C 2s, 31% H 1s"], [25.3, 56.3, 2, "35% C 2s"], [32.5, 70.2, 2, "61% O 2s"], [38.3, 105.5, 4, "82% F 2s"], [41.0, 89.5, 2, "68% F 2s, 20% C 2s"], [186.9, 296.1, 2, "99% B 1s", "DFT's"], [279.9, 435.5, 6, "99% C 1s", "DFT's"], [286.5, 435.9, 2, "100% C 1s", "DFT's"], [523.8, 793.8, 2, "100% O 1s", "DFT's"], [674.8, 1012.8, 6, "100% F 1s", "DFT's"]], "BEB_cross_section_Å²": {"12 eV": 0.0651, "15 eV": 0.85, "20 eV": 3.83, "30 eV": 9.25, "50 eV": 14.5, "70 eV": 16.3, "100 eV": 16.6, "200 eV": 14.1, "500 eV": 8.79, "1000 eV": 5.46}, "its_peak": {"eV": 91, "Å²": 16.7}, "BEB_rate_coefficient_for_Maxwellian_electrons_m³_per_s": {"kT = 2 eV": 1.3e-16, "kT = 3 eV": 1.5e-15, "kT = 5 eV": 1.4e-14, "kT = 10 eV": 8.9e-14}, "agreement": "Its first level, at 11.21 eV, is 3% above ωB97M-V's vertical ionisation energy. Its peak is 14% above that on Hartree–Fock's levels, and its rate at kT = 3 eV is 29% above theirs."}, "in_ωB97M-V": {"dipole_moment_D": 2.22, "mean_polarisability_Å³": 10.6}, "atoms_in_ωB97X-D3(BJ)_Å": "B 0.000 0.000 0.000; C -1.564 -0.212 -0.104; H -2.030 -0.319 0.887; H -1.810 -1.120 -0.682; H -2.058 0.631 -0.617; C 0.760 0.018 1.376; H 1.847 0.149 1.277; H 0.563 -0.912 1.936; H 0.365 0.833 2.007; F -0.259 1.713 -4.168; C 0.241 1.667 -2.915; F 1.462 2.224 -2.941; F -0.542 2.442 -2.137; C 0.272 0.226 -2.423; O 0.785 0.166 -1.119; H -0.751 -0.173 -2.506; H 0.931 -0.338 -3.100", "run_times": ["ωB97X-D3(BJ) relaxations of a neutral species, with its vibrations, and its single points in four functionals and with spin–orbit coupling, and its ions at that structure, its Hartree–Fock orbitals and its dipole in small fields, in PySCF (17 atoms): 786 s on 8 vCPUs (AMD EPYC).", "ωB97X-D3(BJ) single points of a neutral and its cation, with the neutral's Hartree–Fock orbitals and G0W0 levels, in PySCF (17 atoms): 213 s on 8 vCPUs (AMD EPYC)."]}